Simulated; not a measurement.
{"formula": "Ni3Zn2Ga2", "space_group": "R-3m", "property": "Bader charges", "method": {"name": "r²SCAN, with Bader's analysis of the density", "program": "our DFT code", "known_error": "In our tests on over 100 crystals, our DFT code's and VASP's mean charges of an element differed by 0.01 e in the median, and by about 0.3 e at most, in perchlorates, where our DFT code's match a calculation with all the electrons."}, "notes": ["Sites are numbered by element in the order of the structure's list, and are given only where an element's atoms differ by 0.05 e or more.", "A Bader charge is not an oxidation state: in a salt it's usually smaller, and in an alloy it also counts how the atoms share the space.", "Our own script averages the atoms' charges, and gives any maximum of the density on a bond between two like atoms of a non-metal or metalloid to those atoms.", "Electrons between the atoms, as in an electride, count as an atom's unless the density has a maximum there."], "values": {"mean_charges_e": {"Ni": -0.38, "Zn": 0.26, "Ga": 0.31}, "charges_of_unlike_sites_e": {"Ni1": -0.19, "Ni2": -0.48}, "mean_basin_volumes_Å3": {"Ni": 12.5, "Zn": 13.4, "Ga": 12.7}}, "structure": {"cell": {"a": 4.012, "c": 19.304}, "sites": [["Ni", "3a", 0, 0, 0], ["Ni", "6c", 0, 0, 0.2603], ["Zn", "6c", 0, 0, 0.1324], ["Ga", "6c", 0, 0, 0.3873]], "relaxed_in": "r²SCAN", "starting_structure": "a calculated one from the Alexandria database"}, "ground_state": {"method": "r²SCAN", "program": "our DFT code", "energy_above_hull_meV_per_atom": 27, "magnetic_order": "none"}, "run_times": {"this_property": ["Our DFT code, r²SCAN single point with Bader charges (7 atoms, 1,323 k-points): 27 s on 4 vCPUs (AMD EPYC)."]}}